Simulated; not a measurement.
{"formula": "Fe4Ir2InSi", "space_group": "P-4m2", "property": "electric field gradients and quadrupole couplings", "method": {"name": "r²SCAN", "program": "dft", "known_error": "These runs use the DFT code's usual PAW data, as the ground state did."}, "notes": ["The gradients are for atoms at rest. Vzz is the tensor's principal value of largest size. A coupling is the size of eQVzz/h, for the isotope's tabulated quadrupole moment Q (Stone, IAEA, INDC(NDS)-0833, 2021). A site's number counts its element's sites in the structure's order.", "Spin–orbit coupling is left out, which can move the gradients at and beside Ir and In. In our tests it moved some heavy elements' by next to nothing, and Bi's in Bi₂Se₃ by over half.", "The gradients are those of the magnetic state, whose order, uneven filling of the orbitals or slight distortion can give a site a gradient or an asymmetry that the structure's symmetry forbids. Where it makes a site's atoms differ, the largest is given. An NQR line leaves out the hyperfine field of that order, which would split it.", "The remaining notes are on the crystal's structure and ground state.", "r²SCAN puts the magnetic metals Cr, Fe and Co too low in energy beside many of their compounds, so one that has been made can seem unstable, most of all where that element is among its competing phases.", "r²SCAN can give a metal moments that are too large, or that the real one lacks, and can choose the wrong order."], "values": {"sites": {"Fe1": {"Vzz_1e21_V_per_m2": 0.47, "asymmetry": 0.0}, "Fe2": {"Vzz_1e21_V_per_m2": -1.2, "asymmetry": 0.0}, "Fe3": {"Vzz_1e21_V_per_m2": 1.5, "asymmetry": 0.21}, "Ir": {"Vzz_1e21_V_per_m2": 2.95, "asymmetry": 0.69, "Vzz_axis": "along c", "isotope": "191Ir", "quadrupole_coupling_size_MHz": 58.1, "highest_NQR_line_MHz": 31.3}, "In": {"Vzz_1e21_V_per_m2": -0.59, "asymmetry": 0.0, "isotope": "115In", "quadrupole_coupling_size_MHz": 11.0, "highest_NQR_line_MHz": 1.83}, "Si": {"Vzz_1e21_V_per_m2": -0.11, "asymmetry": 0.0}}}, "structure": {"cell": {"a": 4.136, "c": 6.296}, "sites": [["Fe", "1a", 0, 0, 0], ["Fe", "1c", 0.5, 0.5, 0.5], ["Fe", "2g", 0, 0.5, 0.2684], ["Ir", "2g", 0, 0.5, 0.7212], ["In", "1b", 0.5, 0.5, 0], ["Si", "1d", 0, 0, 0.5]], "relaxed_in": "r²SCAN", "starting_structure": "a calculated one from the Open Quantum Materials Database"}, "ground_state": {"method": "r²SCAN", "program": "dft", "energy_above_hull_meV_per_atom": 106, "magnetic_order": "ferromagnetic"}, "notes_on_the_results": {"notes": ["By Löwdin's projections in the DFT code, Ir's d orbitals hold 8.19 electrons, and dxy + dx²−y² − (dxz + dyz)/2 − dz² is −0.01, with z along the axis of Vzz. These counts move charge from anions to cations, so they compare only between sites with like neighbours, and to about 0.03 electron. A positive imbalance makes Vzz more positive, but uneven p orbitals, which aren't counted, often outweigh it.", "The gradient at Ir is less sure than the known error says.", "At Fe1, Fe2, Fe3, In and Si, a coarser mesh of k-points may change the gradient by up to a quarter, or by 0.04 × 10²¹ V/m² where it is small."]}, "run_times": {"this_property": ["r²SCAN single point with electric field gradients (8 atoms, 3,528 k-points, spin-polarised): 63 s on 16 vCPUs (Intel Xeon).", "r²SCAN single point with electric field gradients on a coarser k-mesh as a check (8 atoms, 1,690 k-points, spin-polarised): 98 s on 4 vCPUs (Intel Xeon).", "r²SCAN single point (8 atoms, 810 k-points, spin-polarised): 70 s on 4 vCPUs (AMD EPYC).", "Together these used 28 vCPU-minutes."]}}